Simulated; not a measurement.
{"formula": "Sr2In3Sn2", "space_group": "C2/m", "property": "Mössbauer parameters", "of": {"nucleus": "119Sn"}, "method": {"name": "r²SCAN", "program": "dft", "known_error": "In our tests its isomer shifts missed 27 measured ones by 0.12 mm/s on average, and its splittings were typically a quarter off, and too large for tin(II)."}, "notes": ["The parameters are for atoms at rest. Velocities are for the γ ray of 23.87 keV. The splitting has the sign of eQVzz, for the excited level's tabulated quadrupole moment Q of −132 mb (Stone, IAEA, INDC(NDS)-0833, 2021).", "The isomer shift is against CaSnO₃ or SnO₂, from the density at the nucleus by a straight line that is fitted to the measured shifts of 27 sites. How well it ranks similar crystals hasn't been tested.", "Spin–orbit coupling is left out, which can move the gradients at and beside In and Sn. In our tests it moved some heavy elements' by next to nothing, and Bi's in Bi₂Se₃ by over half.", "The remaining notes are on the crystal's structure and ground state.", "r²SCAN puts grey tin, the reference for Sn, about 0.1 eV per atom too far below white tin, the metal (against the real difference in Mehl et al., arXiv:2010.07168). So a metal's formation energy can be about 0.1 eV too high for each Sn atom, as our fit to measured intermetallics also finds, with a wide scatter. That changes its energy above the hull only where elemental Sn is a competing phase."], "structure": {"cell": {"a": 11.972, "b": 4.688, "c": 7.863, "beta": 107.71}, "sites": [["Sr", "4i", 0.3629, 0, 0.2169], ["In", "2a", 0, 0, 0], ["In", "4i", 0.1028, 0, 0.4313], ["Sn", "4i", 0.3355, 0, 0.7502]], "relaxed_in": "r²SCAN", "starting_structure": "a calculated one from the Alexandria database"}, "values": {"sites": {"Sn": {"isomer_shift_mm_per_s": 2.18, "quadrupole_splitting_mm_per_s": 0.6, "Vzz_1e21_V_per_m2": -6.53, "asymmetry": 0.8, "Vzz_axis": "at 56° to its shortest bond (to In)"}}}, "ground_state": {"method": "r²SCAN", "program": "dft", "energy_above_hull_meV_per_atom": 43, "magnetic_order": "none"}, "notes_on_the_results": {"notes": ["By Löwdin's projections, Sn's valence shell holds 1.34 s and 2.74 p electrons, of which the p orbital along the axis of Vzz holds 0.99 electrons, and the two across it 0.87 each on average. These counts move charge from anions to cations, so they compare only between sites with like neighbours, and to about 0.03 electron. In our tests an imbalance of under 0.2 electron followed the gradient poorly. In a few test crystals an s electron was worth about +3.6 mm/s of shift, and a p electron −0.4."]}, "run_times": {"this_property": ["r²SCAN single point with electric field gradients, 2 runs (7 atoms): 10 s (972 k-points) and 26 s (1,944 k-points) on 16 vCPUs (AMD EPYC).", "r²SCAN single point (7 atoms, 480 k-points): 12 s on 16 vCPUs (AMD EPYC).", "Together these used 13 vCPU-minutes."]}}